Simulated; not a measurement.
{"formula": "K3LiMn2Cl9", "space_group": "P-3m1", "property": "relaxed structure and formation energy", "method": {"name": "r²SCAN+U (U = 1.7 eV on Mn)", "program": "dft", "known_error": "On oxides and halides with a U in our tests, it missed measured formation enthalpies by 0.03 eV per atom and volumes by 1% on average. Its competing phases and elements may have used any of our builds. Put on one zero, their energies agreed within 0.13 meV per atom in nine of ten, but about one magnetic run in fifty ended in another state."}, "notes": ["A learned potential took the relaxation's first steps, and DFT finished it. No distortion of lower symmetry was looked for, except any that an order of spins or orbitals brings, so the crystal may be unstable against one.", "The hull is built from a list of measured and predicted phases of these elements, in the same method. Most of those were relaxed by a learned potential and then loosely by DFT, which in a few left the potential's cell as it was.", "The energies of the metals with a U, and of O₂, F₂ and Cl₂, each have a shift that is fitted to measured formation enthalpies.", "The states at the Fermi level are averaged over about 0.1 eV.", "A label such as K1 counts that element's sites, in the structure's order.", "The formation energy is relative to bcc K, bcc Li, Mn's fitted energy and Cl₂'s fitted energy.", "Our list of phases has no other structure of this formula, so none was compared.", "r²SCAN+U can choose the wrong magnetic order, or give one to a crystal that really has none."], "caution": "Some of these results are doubtful; see the notes after them.", "values": {"formation_energy_eV_per_atom": -1.847, "energy_above_hull_meV_per_atom": 18, "band_gap_eV": 0.0, "states_at_fermi_level_per_eV_per_atom": 0.14, "unenhanced_sommerfeld_coefficient_mJ_per_K2_per_mol_of_atoms": 0.32, "density_g_per_cm3": 2.53, "volume_Å3_per_atom": 24.23, "magnetic_order": "ferromagnetic", "kind_of_order_is_decided_in_this_method": true, "net_moment_μB_per_formula_unit": 9.0, "dimensions_of_bonding": 3, "is_polar": false, "nearest_neighbours_Å": {"Mn–Cl": 2.4, "Li–Cl": 2.52, "K–Cl": 3.43}, "neighbours": {"K1": "12 Cl (6 at 3.47 and 6 at 3.49 Å) [KCl₁₂ cuboctahedron]", "K2": "12 Cl (3 at 3.43, 6 at 3.50 and 3 at 3.62 Å) [KCl₁₂ cuboctahedron]", "Li": "6 Cl at 2.52 Å [LiCl₆ octahedron]", "Mn": "6 Cl (3 at 2.40 and 3 at 2.51 Å) [MnCl₆ octahedron]", "Cl1": "2 Mn at 2.51 Å (180° apart) and 4 K (2 at 3.49 and 2 at 3.62 Å)", "Cl2": "1 Mn at 2.40 Å, 1 Li at 2.52 Å and 4 K (1 at 3.43, 1 at 3.47 and 2 at 3.50 Å)"}, "lowest_mixture_of_other_formulas": [{"formula": "KMnCl3", "space_group": "Pnma", "share_of_atoms": 0.444, "formation_energy_eV_per_atom": -1.909, "structure_is_from": "the Materials Project"}, {"formula": "K2MnCl6", "space_group": "Fm-3m", "share_of_atoms": 0.3, "formation_energy_eV_per_atom": -1.623, "structure_is_from": "the Materials Project"}, {"formula": "LiCl", "space_group": "Fm-3m", "share_of_atoms": 0.133, "formation_energy_eV_per_atom": -2.059, "structure_is_from": "the Materials Project"}, {"formula": "K4MnCl6", "space_group": "R-3c", "share_of_atoms": 0.122, "formation_energy_eV_per_atom": -2.09, "structure_is_by_analogy": true}], "energy_above_that_mixture_meV_per_atom": 18}, "structure": {"cell": {"a": 6.983, "c": 8.607}, "sites": [["K", "1a", 0, 0, 0], ["K", "2d", "1/3", "2/3", 0.3492], ["Li", "1b", 0, 0, 0.5], ["Mn", "2d", "1/3", "2/3", 0.827], ["Cl", "3e", 0.5, 0, 0], ["Cl", "6i", 0.1679, 0.8321, 0.6731]], "relaxed_in": "r²SCAN+U (U = 1.7 eV on Mn)", "before_relaxation": {"source": "a calculated one from the Alexandria database", "space_group": "P-3m1", "cell": {"a": 7.023, "c": 8.649}, "sites": [["K", "1a", 0, 0, 0], ["K", "2d", "1/3", "2/3", 0.3446], ["Li", "1b", 0, 0, 0.5], ["Mn", "2d", "1/3", "2/3", 0.8271], ["Cl", "3e", 0.5, 0, 0], ["Cl", "6i", 0.1694, 0.8306, 0.6749]]}}, "notes_on_the_results": {"notes": ["Through its 6 Cl, Li shares corners with 6 Mn. Through its 6 Cl, Mn shares corners with 3 Li and 3 Mn (Mn–Cl–Mn 180°). That count leaves out K.", "Occupations of the d shells' natural orbitals, out of 1 for each spin, with U = 1.7 eV on Mn: Mn, majority 1.00 × 3, 0.91 × 2 and minority 0.13 × 2, 0.04 × 3.", "The electrons with a U may settle in several states, and this is the lowest that a search found in this cell.", "Its Fermi level lies about 0.3 eV below a gap of about 3.1 eV, with 1 hole between them for every 15 atoms.", "The crystal comes out as a metal with its U, which suits insulators: a U favours moments, and an order of charges or orbitals that would open a gap can be missed."]}, "run_times": {"relaxation_and_ground_state": ["The learned potential PET-OMat, first guess at the structure, which DFT may not use (15 atoms): 13 s on 4 vCPUs (AMD EPYC).", "r²SCAN+U single point, 6 runs (15 atoms, spin-polarised): from 15 s (18 k-points, light settings) to 33 s (72 k-points, light settings) on 4 vCPUs (Intel Xeon), summing to 2.1 min.", "r²SCAN+U single point, 10 runs (spin-polarised): from 16 s (30 atoms, 36 k-points, light settings) to 75 s (60 atoms, 48 k-points, light settings) on 16 vCPUs, summing to 4.5 min.", "r²SCAN+U search for the lowest filling of the orbitals, 2 runs (15 atoms, 9 k-points, spin-polarised, light settings): 18 s each on 4 vCPUs (Intel Xeon).", "r²SCAN+U relaxation (15 atoms, 135 k-points, spin-polarised, 5 steps): 32 s on 16 vCPUs (Intel Xeon).", "r²SCAN+U single point with band energies, 2 runs (15 atoms, 288 k-points, spin-polarised): 24 s (bands at 9 k-points) and 44 s (bands at 104 k-points) on 16 vCPUs (Intel Xeon).", "Together these used 1.9 vCPU-hours."]}}